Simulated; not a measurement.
{"formula": "Bi2NiInO6", "space_group": "Pc", "property": "magnetic ground state among collinear orders", "method": {"name": "r²SCAN+U (U = 2.4 eV on Ni)", "program": "dft", "known_error": "On oxides and halides with a U in our tests, it told rightly whether a magnet has a net moment or is an antiferromagnet in 158 of 184, missed measured ordered moments by 0.3 μB on average, and gave an order to 10 of 11 that really have none. Its competing phases and elements may have used any of our builds. Put on one zero, their energies agreed within 0.13 meV per atom in nine of ten, but about one magnetic run in fifty ended in another state."}, "notes": ["The moments are spins alone, and a site's is that within a sphere whose radius is about 0.4 of its atom's shortest bond.", "A label such as Bi1 counts that element's sites, in the structure's order.", "The values with spin–orbit coupling rest on a further run, with no atom moved and the spins started along c. All the others leave it out.", "In our tests on oxides of divalent Mn or Ni, the gap in r²SCAN with a U was mostly too narrow, by up to 1.8 eV."], "caution": "Some of these results are doubtful; see the notes after them.", "structure": {"cell": {"a": 5.467, "b": 5.913, "c": 9.606, "beta": 124.46}, "sites": [["Bi", "2a", 0, 0.1953, 0], ["Bi", "2a", 0.4476, 0.2959, 0.4679], ["Ni", "2a", 0.714, 0.2549, 0.2253], ["In", "2a", 0.2167, 0.2475, 0.729], ["O", "2a", 0.0796, 0.0822, 0.2632], ["O", "2a", 0.3399, 0.4296, 0.1813], ["O", "2a", 0.4381, 0.0315, 0.6442], ["O", "2a", 0.6042, 0.3005, 0.9833], ["O", "2a", 0.8325, 0.1877, 0.4674], ["O", "2a", 0.9456, 0.4255, 0.7933]], "relaxed_in": "r²SCAN+U (U = 2.4 eV on Ni)", "starting_structure": "a calculated one from the Alexandria database"}, "values": {"magnetic_order": "antiferromagnetic", "kind_of_order_is_decided_in_this_method": true, "net_moment_μB_per_formula_unit": 0.0, "site_moments_μB": {"Bi1": [0.08, -0.08], "Ni": [1.69, -1.69], "O4": [0.14, -0.14], "O5": [0.07, -0.07], "O3": [0.17, -0.17], "O6": [0.19, -0.19], "O2": [0.1, -0.1], "O1": [0.05, -0.05]}, "with_spin_orbit": {"sizes_of_spin_moments_μB": {"Ni": 1.69, "O": {"from": 0.05, "to": 0.19}}}, "without_it_on_the_same_k_points": {"sizes_of_spin_moments_μB": {"Ni": 1.69, "O": {"from": 0.05, "to": 0.19}}}, "list_of_orders_from_another_structure_or_filling": [{"order": "spins opposed in none of the Ni–Ni pairs at 5.46 Å, half at 5.64 Å and all at 5.90 Å", "energy_meV_per_magnetic_atom": -2.5}, {"order": "parallel spins", "energy_meV_per_magnetic_atom": 0}, {"order": "spins opposed in all of the Ni–Ni pairs at 5.46 Å, half at 5.64 Å and all at 5.90 Å", "energy_meV_per_magnetic_atom": 3.8}, {"order": "spins opposed in half of the Ni–Ni pairs at 5.46 Å, half at 5.64 Å and half at 5.90 Å", "energy_meV_per_magnetic_atom": 5.1}, {"order": "the ground state's order (spins opposed in none of the Ni–Ni pairs at 5.46 Å, all at 5.64 Å and none at 5.90 Å)", "energy_meV_per_magnetic_atom": 16.2}]}, "ground_state": {"method": "r²SCAN+U", "program": "dft", "energy_above_hull_meV_per_atom": 81}, "notes_on_the_results": {"notes": ["By their coarse meshes of k-points, the list's energies can be several meV off.", "The runs in the list of orders had another structure, spin state or filling of the orbitals than the ground state, so their energies don't measure the coupling of its spins.", "The crystal's relaxation began in space group P2_1/c with 20 atoms in the primitive cell, and didn't keep that symmetry.", "Spins are parallel out to 5.47 Å, and opposed in all of the Ni–Ni pairs at 5.61 Å and in all at 5.63 Å. The spins form alternating (001) layers, 4.0 Å apart.", "This is the lowest state found from ten collinear starts. The list's distances and energies, per Ni, are from rougher runs with fewer k-points, on the structure to which parallel spins first relaxed. With the two compared states relaxed and with the full k-points, this state lies 29 meV per Ni below parallel spins. The order that is lowest in the list ends 9.4 meV per Ni above this one. The list leaves out further states, from +11.4 up.", "This order ends lower than in the list, after a relaxation that shifts atoms by up to 0.18 Å.", "Parallel spins gain 54 meV per Ni by a distortion that changes the crystal's symmetry, to which an opposed order led, and the comparison allows for that.", "The electrons with a U may settle in several states, and this is the lowest that a search found in this cell."]}}